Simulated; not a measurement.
{"formula": "TiPd5Sn", "space_group": "P4/mmm", "property": "relaxed structure and formation energy", "method": {"name": "r²SCAN", "program": "dft", "known_error": "On alloys and other crystals with few anions or none in our tests, it missed measured formation enthalpies by 0.05 eV per atom and volumes by 1.5% on average. Its competing phases and elements may have used any of our builds. Put on one zero, their energies agreed within 0.13 meV per atom in nine of ten, but about one magnetic run in fifty ended in another state."}, "notes": ["The values with spin–orbit coupling rest on a further run, with no atom moved. All the others leave it out.", "The hull is built from a list of measured and predicted phases of these elements, in the same method. Most of those were relaxed by a learned potential and then loosely by DFT, which in a few left the potential's cell as it was.", "In our tests the cohesive energies of 22 transition metals missed by 0.4 eV per atom on average, and a compound carries its elements' errors in proportion.", "The states at the Fermi level are averaged over about 0.1 eV.", "A label such as Pd1 counts that element's sites, in the structure's order.", "The formation energy is relative to ω-Ti (lower in r²SCAN than its usual form), fcc Pd (ferromagnetic in r²SCAN, unlike the real metal; the moments lower that metal by about 10 meV per Pd atom) and grey Sn.", "Our list of phases has no other structure of this formula, so none was compared.", "r²SCAN puts grey tin, the reference for Sn, about 0.1 eV per atom too far below white tin, the metal (against the real difference in Mehl et al., arXiv:2010.07168). So a metal's formation energy can be about 0.1 eV too high for each Sn atom, as our fit to measured intermetallics also finds, with a wide scatter. That changes its energy above the hull only where elemental Sn is a competing phase."], "structure": {"cell": {"a": 3.961, "c": 7.401}, "sites": [["Ti", "1a", 0, 0, 0], ["Pd", "1c", 0.5, 0.5, 0], ["Pd", "4i", 0, 0.5, 0.2534], ["Sn", "1d", 0.5, 0.5, 0.5]], "relaxed_in": "r²SCAN", "before_relaxation": {"source": "a guess, made by putting other elements into a structure that a learned potential had relaxed, and scaling its cell", "space_group": "P4/mmm", "cell": {"a": 4.067, "c": 7.155}, "sites": [["Ti", "1a", 0, 0, 0], ["Pd", "1c", 0.5, 0.5, 0], ["Pd", "4i", 0, 0.5, 0.2761], ["Sn", "1d", 0.5, 0.5, 0.5]]}}, "values": {"formation_energy_eV_per_atom": -0.575, "energy_above_hull_meV_per_atom": 27, "cohesive_energy_eV_per_atom": 4.64, "band_gap_eV": 0.0, "states_at_fermi_level_per_eV_per_atom": 0.22, "unenhanced_sommerfeld_coefficient_mJ_per_K2_per_mol_of_atoms": 0.51, "density_g_per_cm3": 9.99, "volume_Å3_per_atom": 16.59, "magnetic_order": "none", "formation_energy_with_spin_orbit_eV_per_atom": -0.571, "band_gap_with_spin_orbit_eV": 0.0, "states_at_fermi_level_with_spin_orbit_per_eV_per_atom": 0.21, "dimensions_of_bonding": 3, "is_polar": false, "nearest_neighbours_Å": {"Pd–Sn": 2.69, "Pd–Pd": 2.73, "Ti–Pd": 2.73}, "neighbours": {"Ti": "12 Pd (8 at 2.73 and 4 at 2.80 Å) [cuboctahedron]", "Pd1": "8 Pd at 2.73 Å and 4 Ti at 2.80 Å [cuboctahedron]", "Pd2": "2 Sn at 2.69 Å, 2 Ti at 2.73 Å and 6 Pd (2 at 2.73 and 4 at 2.80 Å)", "Sn": "8 Pd at 2.69 Å [distorted cube]"}, "shortest_distances_of_other_pairs_Å": {"Ti–Ti": 3.96, "Sn–Sn": 3.96}, "lowest_mixture_of_other_formulas": [{"formula": "TiPd3", "space_group": "P6_3/mmc", "share_of_atoms": 0.571, "formation_energy_eV_per_atom": -0.658, "structure_is_from": "the Materials Project"}, {"formula": "Pd2Sn", "space_group": "Pnma", "share_of_atoms": 0.429, "formation_energy_eV_per_atom": -0.528, "structure_is_from": "the Materials Project"}], "energy_above_that_mixture_meV_per_atom": 27}, "notes_on_the_results": {"notes": ["DFT reaches this structure both by itself and after a learned potential has taken the relaxation's first steps. No distortion of lower symmetry was looked for, except any that an order of spins or orbitals brings, so the crystal may be unstable against one.", "No lower state came from starting with parallel or opposed spins.", "Its electrons could fill whole bands, but these overlap the next by at least 1.67 eV."]}, "run_times": {"relaxation_and_ground_state": ["The learned potential PET-MAD, first guess at the structure, which DFT may not use (7 atoms): 15 s on 4 vCPUs (AMD EPYC).", "r²SCAN single point, 13 runs: from 7 s (7 atoms, 294 k-points, light settings) to 29 s (14 atoms, 196 k-points, spin-polarised, light settings) on 4 vCPUs (AMD EPYC), summing to 2.9 min.", "r²SCAN single point (14 atoms, 192 k-points, spin-polarised, light settings): 13 s on 16 vCPUs (AMD EPYC).", "r²SCAN relaxation, 3 runs (7 atoms, 6 steps): from 16 s (384 k-points) to 23 s (128 k-points, spin-polarised) on 4 vCPUs (AMD EPYC), summing to 57 s.", "r²SCAN single point with band energies (7 atoms, 384 k-points, bands at 175 k-points): 18 s on 4 vCPUs (AMD EPYC).", "r²SCAN single point with density of states (7 atoms, 216 k-points, 1,728-point k-mesh for the density of states): 17 s on 4 vCPUs (AMD EPYC).", "r²SCAN+SOC single point with density of states (7 atoms, 216 k-points, 1,728-point k-mesh for the density of states): 21 s on 16 vCPUs (AMD EPYC).", "Together these used 28 vCPU-minutes."]}}